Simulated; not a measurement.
{"title": "Solution and diffusion of O in amorphous Ni₆₀Nb₄₀", "host": "amorphous Ni₆₀Nb₄₀", "guest": "O", "method": "Plane-wave PAW DFT in VASP 6.6.1, as means over periodic cells of 100 to 120 atoms that learned potentials quenched. The learned potential PET-MAD-S 1.6 mapped the guest's sites and hops. r²SCAN chose among them, and relaxed the lowest site and the highest saddle. PBEsol and RPBE are single points on those structures, scaled to their own volumes of the host, and may themselves prefer others. The searches, relaxations and vibrations used 400 eV, the k-point (¼, ¼, ¼), Gaussian smearing of 0.15 eV and, for most elements, cheaper PAW files. The final single points used 500 eV, a shifted 2×2×2 mesh and smearing of 0.1 eV, extrapolated to none, with the files O_GW_new, Ni, Nb_sv. Atoms were moved without spin. r²SCAN's final run was repeated from starting moments for the glass alone, and for another structure if that or a rough test of its own gained over 0.01 eV. The lower counts, and the other methods have no spin. r²SCAN favours moments, so a few μB in a cell needn't mean that the real glass is magnetic. The potential's own forces on the glass alone were subtracted from it, and we added weak springs against the glass's rearrangements, which it puts too low. Sites and tops were ranked by DFT's single points, less the potential's estimate of their further relaxation, and it also chose the steps of DFT's relaxations. The highest saddle was converged on DFT's forces, has a negative curvature along its mode, and was relaxed to both sides. The energies of the other sites and tops are r²SCAN's single points at structures that the potential relaxed, and so are too high, and can lie over the converged saddle. The chain's neighbours and jumps are all the potential's, and its sample of places is spread evenly over the potential's ranking.", "lab_check": "This sort of case hasn't been checked against measurements. For H in metallic glasses, the same calculation mostly gave barriers that were too high, by 30 to 80%, and too low a D.", "known_errors": "Six cells with H, O or F were repeated in r²SCAN in four ways: on a 3×3×3 mesh, at 600 eV with more exact PAW files, relaxed on the final settings, and in a second program (our DFT code). The activation energy of diffusion moved by at most 0.08 eV or 6%, and the solution energy by at most 0.03 eV or 14% for H, and 0.11 eV or 3% for O and F. The search can err by more. A harder map, from another seed, changed neither energy in three cells with H. In six with O or F it left the solution energy alone, and changed the activation energy by −7 to +3%, or once by −13% through a fall of the glass's own. In three with Cl it moved the solution energy by −0.9 to +0.2 eV (up to 70%), and the activation energy by −8 to +39%. Relaxing four more sites in DFT gave a lower total energy in 2 of 12 cells with O or F, by 8 and 24% of the activation energy, perhaps through falls of the glass's own. No other guest had these tests. They came before a further search, with the guest in each host atom's place, which a cell names if it had it. Between the cells of one glass, the activation energy of diffusion has a standard deviation of about 15%. The solution energy's is 0.06 eV for H in alloys and 0.2 eV in nitrides and carbides (of a typical 0.4 eV), 0.2 to 0.3 eV for N, O and F (about 10%), 0.3 to 0.4 eV for B, C and Cl (35 to 50%), and 0.2, 0.45 and 0.7 eV for He, S and Ar (about 20%). Br's is 0.7 eV, as large as its typical value. A smaller difference between two hosts may be chance.", "the_host": {"cells": "3 periodic cells with no surface, chosen from four or five for a low energy and no strong Bragg peak, though so small a cell can be partly ordered or demixed. Learned potentials quenched them from the melt (NEP89, under 1 GPa, at about 1, 2 and 6 K/ps). The learned PET-MAD-S 1.6 annealed each briefly and kept whichever of 580 or more local disturbances, swaps of unlike atoms among them, lowered it, and r²SCAN relaxed it to about zero stress, in our DFT code, which also gave its density and modulus. Such a glass can still settle further, and a deposited film can be more porous, less pure or crystalline.", "atoms_in_a_cell": {"Nb": 40, "Ni": 60}, "density_g_cm3": 8.9, "rough_bulk_modulus_GPa": 210.0}, "definitions": "The guest is one added, neutral atom in a cell of fixed size. No atom is taken out, so a slow reaction with the film could end lower. Its solution energy is that of the lowest site found, over the glass and one atom's share of triplet O₂ gas, in the same method. The activation energy of permeation is that of the highest saddle on the lowest chain of hops found that repeats without end, in whichever direction is easiest, from the same zero, and can be negative. That of diffusion is the difference of the two. Both are for a dilute guest that has found the lowest site, with no pores, surfaces or other guests, and none of the three includes vibrations. A chain restores the glass once in each period, so any easier way that leaves it changed, as by trading places with its atoms, is missed. Sites at which the potential shows that the glass has had a fall of its own aren't used. Where DFT still finds that the glass's moves at the site or the saddle lower it without the guest, that energy counts from the lower glass. The guest's own damage can hide such a fall, and none is taken out of the total energies of the chain and the other places. Vibrations are the guest's own, harmonic, with the host held, and at the saddle the two highest count. All three can be real there, since the unstable mode also moves the host. A zero-point term is to be added to its energy. D can be off by several orders of magnitude, and by most when cold. It's the chain's mean squared jump times the quantum harmonic rate from the lowest site over the highest saddle, with no tunnelling, no other sites filled and no other saddles. Its mean over the cells is geometric. A partial volume comes from the rise in pressure and the host's rough bulk modulus, and so does the estimated change at a relaxed volume, which isn't included in any value. Neighbours are at most 15% farther than the nearest atom, or 28% once each distance is divided by the sum of the two covalent radii. atoms_near gives the x, y and z from the guest, in Å, of the atoms within 3.4 Å. Charges are Bader's.", "means_over_the_cells": {"solution_energy_eV": {"r²SCAN": -3.61, "PBEsol": -3.56, "RPBE": -2.9}, "activation_energy_of_permeation_eV": {"r²SCAN": -1.92, "PBEsol": -1.83, "RPBE": -1.34}, "activation_energy_of_diffusion_eV": {"r²SCAN": 1.69, "PBEsol": 1.73, "RPBE": 1.57}, "zero-point_terms_eV": {"r²SCAN": {"solution_energy": 0.02, "activation_energy_of_permeation": 0.01, "activation_energy_of_diffusion": -0.01}}, "log10_of_D_in_m²_per_s": {"25 °C": {"r²SCAN": -35.2, "PBEsol": -35.8, "RPBE": -33.1, "spread": 2.7}, "100 °C": {"r²SCAN": -29.4, "PBEsol": -30.0, "RPBE": -27.8, "spread": 2.2}, "400 °C": {"r²SCAN": -19.3, "PBEsol": -19.6, "RPBE": -18.4, "spread": 1.2}}, "log10_of_the_ideal_gas's_pressure_in_bar_that_half_fills_the_lowest_site": {"25 °C": {"r²SCAN": -112.4, "PBEsol": -111.0, "RPBE": -88.6, "spread": 23.8}, "100 °C": {"r²SCAN": -88.0, "PBEsol": -86.8, "RPBE": -68.9, "spread": 19.0}, "400 °C": {"r²SCAN": -44.8, "PBEsol": -44.1, "RPBE": -34.2, "spread": 10.5}}}, "methods_agree_on_the_sign_of": {"solution_energy": true, "activation_energy_of_permeation": true}, "methods'_spread_as_a_%_of_the_activation_energy_of_diffusion": 10, "by_cell": {"cell 1": {"search": "On the potential, 220 starts, 100 shakes of the lower sites and 298 rough paths gave sites at 146 places over 1 Å apart, and 34 saddles. No saddles were found to join 11 of the paths that were refined, which count by their highest points. In its further search for the lowest site, 1326 starts had the guest in a host atom's place, and that atom in a hole beside it.", "solution_energy_eV": {"r²SCAN": -3.68, "PBEsol": -3.6, "RPBE": -2.99}, "activation_energy_of_permeation_eV": {"r²SCAN": -1.83, "PBEsol": -1.72, "RPBE": -1.28}, "activation_energy_of_diffusion_eV": {"r²SCAN": 1.85, "PBEsol": 1.87, "RPBE": 1.71}, "r²SCAN": {"lowest_site": {"neighbours_Å": "Nb 2.07, Nb 2.07, Nb 2.10, Nb 2.27, Nb 2.45", "charge_e": -1.3, "cell's_moment_μB": {"with_the_guest": 0.0, "glass_alone": 0.0}, "wavenumbers_per_cm": "252, 428, 575", "partial_volume_Å³": 5.4, "estimated_change_at_a_relaxed_volume_eV": -0.01, "host's_largest_move_Å": "Nb 0.40", "without_the_guest": "the glass relaxes back", "atoms_near": "Nb 0.83 -1.80 0.62; Nb -1.05 0.90 -1.55; Nb 0.71 1.14 1.62; Nb -2.06 -0.33 0.88; Nb 2.06 -0.31 -1.29; Ni -1.64 2.19 0.87; Ni 0.27 2.88 -0.38; Ni -1.99 -1.85 -1.40; Ni 0.41 -1.99 -2.33; Ni 3.02 0.57 1.17; Ni -1.50 -2.80 0.87"}, "highest_saddle": {"neighbours_Å": "Nb 1.96, Ni 1.97, Nb 2.01, Ni 2.09, Nb 2.19", "charge_e": -1.25, "cell's_moment_μB": {"with_the_guest": 0.0, "glass_alone": 0.0}, "wavenumbers_per_cm": "20, 328, 678", "partial_volume_Å³": 8.7, "estimated_change_at_a_relaxed_volume_eV": -0.03, "host's_largest_move_Å": "Nb 0.40", "without_the_guest": "the glass relaxes back", "atoms_near": "Nb 1.23 -0.91 1.22; Ni -1.60 -0.55 1.00; Nb -1.17 1.53 -0.56; Ni -0.62 -1.66 -1.10; Nb 1.41 -0.19 -1.67; Ni 1.96 1.76 0.22; Nb 0.23 1.96 2.13; Ni -2.71 -0.51 -1.35; Ni 0.89 2.45 -1.87"}, "total_energies_over_the_lowest_site's_on_the_searches'_settings_eV": {"an_even_sample_of_the_places": [["4 Nb, 1 Ni", 0.73], ["4 Nb", 1.3], ["3 Nb, 2 Ni", 1.43], ["3 Nb, 2 Ni", 1.53], ["3 Nb, 2 Ni", 1.67], ["3 Nb, 1 Ni", 1.98], ["2 Nb, 4 Ni", 1.91], ["2 Nb, 2 Ni", 2.2], ["2 Nb, 3 Ni", 2.14], ["2 Nb, 4 Ni", 2.59]], "one_period_of_the_chain": [{"from": "4 Nb, 1 Ni", "site_eV": 1.55, "jump_Å": 1.5, "through": "3 Nb, 2 Ni", "converged_saddle_eV": 1.89}, {"from": "3 Nb, 2 Ni", "site_eV": 1.68, "jump_Å": 2.3, "through": "4 Nb, 2 Ni", "rough_path's_top_eV": 1.68}, {"from": "4 Nb, 2 Ni", "site_eV": 1.16, "jump_Å": 0.7, "saddle": "none on the potential"}, {"from": "4 Nb, 1 Ni", "site_eV": 0.94, "jump_Å": 2.4, "through": "2 Nb, 2 Ni", "top_eV": 1.76}, {"from": "4 Nb, 1 Ni", "site_eV": 0.73, "jump_Å": 3.3, "through": "3 Nb, 1 Ni", "rough_path's_top_eV": 1.43}, {"from": "4 Nb", "site_eV": 0.19, "jump_Å": 2.3, "through": "3 Nb, 2 Ni", "top_eV": 1.61}, {"from": "4 Nb, 1 Ni", "site_eV": 1.19, "jump_Å": 1.5, "through": "3 Nb, 1 Ni", "top_eV": 1.17}, {"from": "4 Nb, 1 Ni", "site_eV": 0.68, "jump_Å": 0.4, "through": "4 Nb", "top_eV": 0.72}, {"from": "4 Nb", "site_eV": 0.78, "jump_Å": 2.3, "through": "3 Nb, 1 Ni", "top_eV": 1.86}]}}}, "cell 2": {"search": "On the potential, 220 starts, 100 shakes of the lower sites and 271 rough paths gave sites at 141 places over 1 Å apart, and 59 saddles. No saddles were found to join 22 of the paths that were refined, which count by their highest points. In its further search for the lowest site, 1305 starts had the guest in a host atom's place, and that atom in a hole beside it.", "solution_energy_eV": {"r²SCAN": -3.35, "PBEsol": -3.29, "RPBE": -2.7}, "activation_energy_of_permeation_eV": {"r²SCAN": -1.8, "PBEsol": -1.77, "RPBE": -1.27}, "activation_energy_of_diffusion_eV": {"r²SCAN": 1.55, "PBEsol": 1.52, "RPBE": 1.43}, "r²SCAN": {"lowest_site": {"neighbours_Å": "Ni 2.03, Nb 2.07, Nb 2.14, Nb 2.15, Nb 2.15", "charge_e": -1.28, "cell's_moment_μB": {"with_the_guest": 0.0, "glass_alone": 0.0}, "wavenumbers_per_cm": "336, 411, 575", "partial_volume_Å³": 5.5, "estimated_change_at_a_relaxed_volume_eV": -0.01, "host's_largest_move_Å": "Ni 0.52", "without_the_guest": "the glass relaxes back", "atoms_near": "Ni 1.14 -1.64 -0.34; Nb 1.71 1.16 0.06; Nb -1.61 -1.40 -0.04; Nb -0.71 0.98 -1.77; Nb -0.55 0.50 2.02; Ni -1.75 2.03 0.47; Ni 0.02 -1.32 -2.59; Ni 1.96 -0.96 2.04"}, "highest_saddle": {"neighbours_Å": "Ni 1.96, Nb 2.00, Nb 2.06, Ni 2.10, Nb 2.43", "charge_e": -1.22, "cell's_moment_μB": {"with_the_guest": 0.0, "glass_alone": 0.0}, "wavenumbers_per_cm": "239i, 254, 609", "partial_volume_Å³": 6.2, "estimated_change_at_a_relaxed_volume_eV": -0.02, "host's_largest_move_Å": "Nb 0.47", "without_the_guest": "the glass relaxes back", "atoms_near": "Ni 1.52 -1.23 0.05; Nb -1.25 -1.50 -0.43; Nb 1.21 1.20 1.17; Ni -1.28 1.42 -0.88; Ni -1.63 0.73 1.45; Nb 0.64 0.09 -2.34; Nb -0.19 -1.30 2.54; Ni 2.69 0.71 -1.10; Nb 1.20 2.86 -1.06; Ni -0.81 3.06 0.88; Ni -2.01 -0.31 -2.62"}, "total_energies_over_the_lowest_site's_on_the_searches'_settings_eV": {"an_even_sample_of_the_places": [["4 Nb, 1 Ni", 0.57], ["4 Nb, 2 Ni", 1.03], ["3 Nb, 2 Ni", 0.86], ["4 Nb, 2 Ni", 1.08], ["3 Nb, 3 Ni", 1.27], ["3 Nb, 2 Ni", 1.53], ["3 Nb, 1 Ni", 1.8], ["2 Nb, 3 Ni", 2.01], ["2 Nb, 3 Ni", 2.11], ["2 Nb, 3 Ni", 2.75]], "one_period_of_the_chain": [{"from": "3 Nb, 2 Ni", "site_eV": 0.95, "jump_Å": 1.9, "through": "3 Nb, 2 Ni", "converged_saddle_eV": 1.53}, {"from": "4 Nb, 1 Ni", "site_eV": 0.78, "jump_Å": 2.0, "through": "3 Nb, 1 Ni", "top_eV": 1.56}, {"from": "4 Nb, 2 Ni", "site_eV": 0.98, "jump_Å": 1.4, "saddle": "none on the potential"}, {"from": "3 Nb, 1 Ni", "site_eV": 0.73, "jump_Å": 0.5, "through": "3 Nb, 1 Ni", "top_eV": 0.7}, {"from": "4 Nb, 1 Ni", "site_eV": 0.57, "jump_Å": 2.6, "through": "3 Nb, 1 Ni", "rough_path's_top_eV": 1.66}, {"from": "4 Nb", "site_eV": 0.31, "jump_Å": 1.8, "through": "4 Nb", "top_eV": 1.49}, {"from": "4 Nb, 1 Ni", "site_eV": 1.01, "jump_Å": 2.2, "through": "3 Nb, 2 Ni", "top_eV": 1.59}, {"from": "3 Nb, 1 Ni", "site_eV": 1.26, "jump_Å": 0.7, "saddle": "none on the potential"}, {"from": "3 Nb, 1 Ni", "site_eV": 1.47, "jump_Å": 2.5, "through": "2 Nb, 1 Ni", "rough_path's_top_eV": 1.56}, {"from": "4 Nb, 1 Ni", "site_eV": 0.68, "jump_Å": 0.8, "through": "5 Nb, 1 Ni", "top_eV": 0.86}, {"from": "5 Nb, 1 Ni", "site_eV": 0.86, "jump_Å": 0.8, "through": "4 Nb", "top_eV": 0.89}, {"from": "4 Nb", "site_eV": 0.93, "jump_Å": 0.1, "saddle": "none on the potential"}, {"from": "4 Nb", "site_eV": 0.92, "jump_Å": 1.8, "through": "4 Nb", "top_eV": 1.52}, {"from": "5 Nb, 1 Ni", "site_eV": 0.54, "jump_Å": 2.1, "through": "2 Nb, 1 Ni", "top_eV": 1.51}]}}}, "cell 3": {"search": "On the potential, 220 starts, 100 shakes of the lower sites and 309 rough paths gave sites at 141 places over 1 Å apart, and 25 saddles. No saddles were found to join 8 of the paths that were refined, which count by their highest points. In its further search for the lowest site, 1324 starts had the guest in a host atom's place, and that atom in a hole beside it.", "solution_energy_eV": {"r²SCAN": -3.79, "PBEsol": -3.81, "RPBE": -3.03}, "activation_energy_of_permeation_eV": {"r²SCAN": -2.13, "PBEsol": -2.01, "RPBE": -1.46}, "activation_energy_of_diffusion_eV": {"r²SCAN": 1.66, "PBEsol": 1.8, "RPBE": 1.56}, "r²SCAN": {"lowest_site": {"neighbours_Å": "Nb 2.14, Nb 2.18, Nb 2.25, Nb 2.26, Nb 2.26, Nb 2.72", "charge_e": -1.32, "cell's_moment_μB": {"with_the_guest": 0.0, "glass_alone": 0.0}, "wavenumbers_per_cm": "293, 336, 382", "partial_volume_Å³": 1.2, "estimated_change_at_a_relaxed_volume_eV": 0.0, "host's_largest_move_Å": "Ni 4.43", "without_the_guest": "the glass relaxes to another state, at -0.12 eV on the searches' settings", "atoms_near": "Nb -1.64 -0.56 1.25; Nb -1.37 0.56 -1.60; Nb 1.19 -1.50 1.18; Nb 0.31 1.78 1.36; Nb 0.08 -1.74 -1.44; Ni 2.52 0.66 0.58; Nb 1.14 2.06 -1.37; Ni -2.44 1.94 0.66; Ni 0.03 -0.10 3.25; Ni -2.52 -1.90 -0.80; Ni -0.79 -3.14 0.67; Nb 2.82 -0.35 -1.72"}, "highest_saddle": {"neighbours_Å": "Ni 1.89, Nb 2.02, Nb 2.03, Ni 2.17, Nb 2.29, Nb 2.57", "charge_e": -1.24, "cell's_moment_μB": {"with_the_guest": 0.0, "glass_alone": 0.0}, "wavenumbers_per_cm": "162i, 386, 665", "partial_volume_Å³": 7.5, "estimated_change_at_a_relaxed_volume_eV": -0.02, "host's_largest_move_Å": "Ni 0.48", "without_the_guest": "the glass relaxes back", "atoms_near": "Ni 1.86 -0.37 -0.05; Nb 0.07 1.79 -0.92; Nb -0.56 -1.92 0.38; Ni -1.85 0.46 1.03; Nb 0.60 1.02 1.96; Nb 0.43 -0.91 -2.37; Ni -2.13 -0.04 -1.48; Ni 1.57 -2.72 -0.69; Ni -1.08 2.93 1.16; Ni -1.09 -0.88 3.02; Nb 1.32 -1.83 2.53; Ni 2.49 1.25 -1.95"}, "total_energies_over_the_lowest_site's_on_the_searches'_settings_eV": {"an_even_sample_of_the_places": [["4 Nb, 1 Ni", 0.98], ["3 Nb, 2 Ni", 1.19], ["4 Nb, 1 Ni", 1.58], ["3 Nb, 2 Ni", 1.5], ["2 Nb, 3 Ni", 1.73], ["3 Nb, 3 Ni", 1.77], ["4 Nb, 2 Ni", 1.95], ["2 Nb, 3 Ni", 2.23], ["2 Nb, 2 Ni", 2.57], ["3 Nb, 2 Ni", 2.91]], "one_period_of_the_chain": [{"from": "3 Nb, 2 Ni", "site_eV": 1.54, "jump_Å": 1.5, "through": "3 Nb, 1 Ni", "converged_saddle_eV": 1.76}, {"from": "3 Nb, 2 Ni", "site_eV": 1.27, "jump_Å": 2.2, "through": "4 Nb, 1 Ni", "top_eV": 1.7}, {"from": "4 Nb", "site_eV": 0.89, "jump_Å": 1.6, "through": "3 Nb, 1 Ni", "rough_path's_top_eV": 1.48}, {"from": "4 Nb, 2 Ni", "site_eV": 1.16, "jump_Å": 1.4, "through": "3 Nb, 1 Ni", "top_eV": 1.47}, {"from": "3 Nb, 1 Ni", "site_eV": 1.15, "jump_Å": 0.6, "saddle": "none on the potential"}, {"from": "4 Nb, 1 Ni", "site_eV": 1.22, "jump_Å": 1.7, "through": "3 Nb, 1 Ni", "top_eV": 1.66}, {"from": "4 Nb, 1 Ni", "site_eV": 0.44, "jump_Å": 2.4, "through": "5 Nb, 1 Ni", "top_eV": 1.53}, {"from": "3 Nb, 2 Ni", "site_eV": 1.54, "jump_Å": 0.4, "through": "3 Nb, 2 Ni", "top_eV": 1.56}, {"from": "3 Nb, 1 Ni", "site_eV": 1.56, "jump_Å": 0.8, "through": "3 Nb, 1 Ni", "top_eV": 1.53}, {"from": "4 Nb, 1 Ni", "site_eV": 1.43, "jump_Å": 0.9, "saddle": "none on the potential"}, {"from": "3 Nb, 2 Ni", "site_eV": 0.98, "jump_Å": 1.8, "through": "2 Nb, 1 Ni", "rough_path's_top_eV": 1.99}, {"from": "3 Nb, 1 Ni", "site_eV": 1.54, "jump_Å": 0.7, "through": "3 Nb, 2 Ni", "top_eV": 1.6}, {"from": "3 Nb, 1 Ni", "site_eV": 1.6, "jump_Å": 0.9, "through": "3 Nb, 1 Ni", "top_eV": 1.64}, {"from": "4 Nb, 2 Ni", "site_eV": 1.41, "jump_Å": 0.4, "through": "3 Nb, 2 Ni", "top_eV": 1.43}]}}}}, "doubts": ["Some of these results are doubtful; see the notes after them."], "notes_on_the_results": {"doubts": ["In cell 3, at the lowest site one of the host's Ni atoms has moved 4.4 Å, to another place. The search can miss lower sites of that sort, and the way to this one wasn't calculated."]}, "run_times": ["r²SCAN relaxation of the glass alone, in VASP, 3 runs (100 atoms): 852 to 2,527 s each on 16 vCPUs (AMD EPYC, Intel Xeon).", "a map of the guest's sites and hops on the learned potential PET-MAD-S 1.6, 3 runs (101 atoms): 2,116 to 6,051 s each on 32 vCPUs (AMD EPYC).", "r²SCAN single points, relaxations and vibrations at the guest's sites, in VASP, 6 runs (101 atoms): 2,856 to 7,708 s each on 32 vCPUs (AMD EPYC, Intel Xeon).", "final r²SCAN single point without spin, in VASP, 11 runs (100 to 101 atoms): 1,551 to 2,779 s each on 32 vCPUs (AMD EPYC, Intel Xeon).", "final r²SCAN single point with spin, in VASP, 3 runs (100 atoms): 5,091 to 5,417 s each on 32 vCPUs (AMD EPYC, Intel Xeon).", "r²SCAN single points with and without spin, in VASP, 8 runs (100 to 101 atoms): 1,411 to 3,442 s each on 16 vCPUs (AMD EPYC, Intel Xeon).", "final PBEsol single point without spin, in VASP, 11 runs (100 to 101 atoms): 543 to 1,052 s each on 32 vCPUs (AMD EPYC, Intel Xeon).", "final RPBE single point without spin, in VASP, 11 runs (100 to 101 atoms): 573 to 1,825 s each on 32 vCPUs (AMD EPYC, Intel Xeon).", "r²SCAN relaxation of the glass with its guest taken out, in VASP, 11 runs (100 atoms): 1,136 to 3,473 s each on 16 vCPUs (AMD EPYC, Intel Xeon).", "r²SCAN single points, saddles and vibrations along the guest's chains of hops, in VASP, 3 runs (101 atoms): 7,978 to 41,068 s each on 32 vCPUs (AMD EPYC).", "the guest in the host's atoms' places, on the learned potential PET-MAD-S 1.6, 3 runs (101 atoms): 2,199 to 2,683 s each on 32 vCPUs (AMD EPYC, Intel Xeon).", "r²SCAN single points of the guest's gas or crystal, in VASP (2 atoms): 526 s on 16 vCPUs (AMD EPYC).", "PBEsol single points of the guest's gas or crystal, in VASP (2 atoms): 488 s on 16 vCPUs (AMD EPYC).", "RPBE single points of the guest's gas or crystal, in VASP (2 atoms): 416 s on 16 vCPUs (AMD EPYC)."]}